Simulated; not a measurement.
{"formula": "K3Tl4AgCl8", "space_group": "R-3m", "property": "orbital make-up of the electronic states", "method": {"name": "r²SCAN+rVV10, with Löwdin's projections of the states", "program": "our DFT code", "known_error": "In our tests on 61 crystals, our DFT code and VASP agreed within 0.05 eV on a centre and 1 point on a share nine times in ten, but another choice of orbitals often changes a share by 10 to 60% of itself, and typically moves a centre by 0.1 eV, or by 0.3 for an early metal's d and 0.7 for a metal's p."}, "notes": ["Our DFT code projects the states on free atoms' orbitals, made orthogonal by Löwdin's method, and our own script averages over energy, so counts and shares are approximate.", "A shell's centre is the mean energy of the middle 80% of its filled states, over all its element's atoms, and its marks are the means around their 10% and 90% points. Its count includes its share of the bonds, so a formally empty shell has one too.", "Energies are from the valence-band top, and states are counted down to −12 eV, or −17 for K 3p, Tl 6s, Tl 6p and Cl 3p. A shell may have gaps between its marks, so its centre is a mean and needn't be a level. Weight in a distant band can pull a mark far out, and the centre too.", "The shares of the highest filled and the lowest empty state are means over any states that are degenerate with them. Those within 0.3 eV can differ, since a flatter band nearby can outweigh that state.", "The rest of the states lies in shells that aren't named, such as most elements' outer s, or in no orbital, as between the atoms. At the lowest empty state it is so large that the named shells are a poor description. Most metals' empty p shells aren't projected on, so their neighbours' counts and shares take in part of that weight.", "These states are calculated without spin–orbit coupling, which would split Tl 6p.", "The remaining notes are on the crystal's structure and ground state.", "r²SCAN+rVV10 puts Cu's and Ag's filled d levels too high, so such a compound's gap is typically 1 to 2 eV too narrow, and can close.", "With spin–orbit coupling a gap in r²SCAN+rVV10 is usually too narrow, so it needn't be nearer the real one than the gap without."], "structure": {"cell": {"a": 8.645, "c": 22.007}, "sites": [["K", "9d", 0.5, 0, 0.5], ["Tl", "3a", 0, 0, 0], ["Tl", "9e", 0.5, 0, 0], ["Ag", "3b", 0, 0, 0.5], ["Cl", "6c", 0, 0, 0.2461], ["Cl", "18h", 0.1575, 0.8425, 0.5754]], "relaxed_in": "r²SCAN+rVV10", "starting_structure": "a calculated one from the Alexandria database"}, "values": {"filled_shells": {"K 3p": {"electrons_per_atom": 6.0, "centre_eV": -12.02, "lower_mark_eV": -12.1, "upper_mark_eV": -11.9}, "Tl 6s": {"electrons_per_atom": 1.9, "centre_eV": -3.39, "lower_mark_eV": -4.8, "upper_mark_eV": -0.4}, "Tl 6p": {"electrons_per_atom": 0.8, "centre_eV": null, "lower_mark_eV": null, "upper_mark_eV": -1.7}, "Ag 4d": {"electrons_per_atom": 9.9, "centre_eV": -1.51, "lower_mark_eV": -2.7, "upper_mark_eV": -0.4}, "Cl 3p": {"electrons_per_atom": 5.6, "centre_eV": -1.99, "lower_mark_eV": -3.2, "upper_mark_eV": -0.8}}, "shares_within_0.3_eV_of_the_valence_band_top_percent": {"Cl 3p": 51, "Ag 4d": 37, "Tl 6s": 9, "Tl 6p": 1, "the rest": 1}, "shares_within_0.3_eV_of_the_conduction_band_bottom_percent": {"Tl 6p": 68, "Cl 3p": 9, "Tl 6s": 1, "the rest": 23}, "shares_of_the_highest_filled_state_percent": {"Cl 3p": 52, "Ag 4d": 37, "Tl 6s": 10, "the rest": 1}, "shares_of_the_lowest_empty_state_percent": {"Tl 6p": 52, "Cl 3p": 1, "the rest": 47}}, "ground_state": {"method": "r²SCAN+rVV10", "program": "our DFT code", "energy_above_hull_meV_per_atom": 43, "magnetic_order": "none"}, "notes_on_the_results": {"notes": ["Part of Tl 6p lies far down, among the s bands, which pull its lower mark down to −14.3 eV, and can pull its centre too, which comes out at −4.58 eV, so neither is given as a value.", "The highest energy at which K 3p holds most of the states is −11.89 eV, and the next band begins 1.40 eV above that.", "The remaining notes are on the crystal's structure and ground state.", "The crystal's relaxation began in space group C2/m with 16 atoms in the primitive cell, and ended within 0.03 Å of the higher symmetry of space group R-3m."]}, "run_times": {"this_property": ["Our DFT code, r²SCAN+rVV10 single point with density of states (16 atoms, 4×4×4 k-mesh, 8×8×8 k-mesh for the density of states): 56 s on 16 vCPUs (Intel Xeon)."]}}